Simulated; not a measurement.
{"formula": "IrNb3S6", "space_group": "P6_322", "property": "plasma frequency and Fermi velocity", "method": {"name": "r²SCAN", "program": "The DFT code and BoltzTraP2 26.3.1", "known_error": "In our tests on 28 metals, its plasma frequencies missed the measured ones by 13% in the median and were mostly too high, most of all in the magnets Fe and FeSn, at 1.7 and 2.6 times the measured."}, "notes": ["BoltzTraP2 interpolated the bands from 5984 irreducible k-points. The sums over the Fermi surface are at 300 K, without spin–orbit coupling. The plasma frequency is Drude's, unscreened. All electrons are taken to have one mean free path λ, which isn't calculated. Correlations that make electrons heavier are left out."], "values": {"plasma_frequency_eV": 1.64, "rms_fermi_velocity_1e5_m_per_s": 2.87, "resistivity_times_mean_free_path_1e-16_ohm_m2": 57.0, "lowest_plasma_frequency_eV": 1.46, "highest_plasma_frequency_eV": 1.97, "resistivity_times_mean_free_path_along_best_axis_1e-16_ohm_m2": 41.7, "resistivity_times_mean_free_path_along_worst_axis_1e-16_ohm_m2": 69.8}, "structure": {"cell": {"a": 5.789, "c": 11.943}, "sites": [["Ir", "2c", "1/3", "2/3", 0.25], ["Nb", "2a", 0, 0, 0], ["Nb", "4f", "1/3", "2/3", 0.5033], ["S", "12i", 0.001, 0.3323, 0.8683]], "relaxed_in": "r²SCAN", "starting_structure": "a calculated one from the Open Quantum Materials Database"}, "ground_state": {"method": "r²SCAN", "program": "dft", "energy_above_hull_meV_per_atom": 29, "magnetic_order": "none"}, "notes_on_the_results": {"notes": ["The plasma frequency is 1.46 eV in the ab plane and 1.97 along c, with a root mean square of 1.64. On their own k-mesh, these sums have 0.22 states per eV and atom at the Fermi level.", "The resistivity times λ is 69.8 × 10⁻¹⁶ Ω m² in the ab plane and 41.7 along c, with a harmonic mean of 57.0."]}, "run_times": {"this_property": ["r²SCAN single point with band energies, 18 runs (20 atoms, 196 k-points): from 12 s (bands at 30 k-points) to 2.5 min (bands at 900 k-points) on 16 vCPUs (AMD EPYC), summing to 25 min.", "BoltzTraP2, band interpolation and Boltzmann transport, 6 runs (20 atoms): from 3 s (4 bands, 30 irreducible k-points) to 53 s (5 bands, 2,304 irreducible k-points) on 4 vCPUs (AMD EPYC), summing to 75 s.", "BoltzTraP2, band interpolation and Boltzmann transport (20 atoms, 5 bands, 5,984 irreducible k-points): 4.6 min on 32 vCPUs (AMD EPYC).", "Together these used 9.2 vCPU-hours."]}}